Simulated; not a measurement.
{"formula": "CsDyZnTe3", "space_group": "Cmcm", "property": "relaxed structure and ground state", "method": {"name": "rev-vdW-DF2", "program": "VASP 6.6.1", "in_general": "The crystal is relaxed with density functional theory in VASP, a plane-wave PAW code, using rev-vdW-DF2, a nonlocal van der Waals functional, with spin. DFT starts from a learned potential's guess (PET-MAD or PET-OMat) where that lies near the starting structure, and from the starting structure too where the guess goes far. A few collinear magnetic orders are tried wherever a moment survives, and the relaxation keeps the starting symmetry unless such an order lowers it. All this is at 0 K, for perfectly ordered crystals, without zero-point energy, spin–orbit coupling or a Hubbard U. VASP gives the energies, forces and stresses, and our own optimiser moves the atoms and the cell, with the stress corrected for the finite cutoff.", "caveats": ["Holding 4f in the core can leave false steps in formation energy against La and Lu, which keep it in the valence. We haven't measured them in rev-vdW-DF2. A frozen 4f shell overstates the lanthanides' contraction. In our r²SCAN tests against measured cells, insulators' volumes were typically 2% too large with Pr or Nd and 1 to 2% too small with Dy to Tm, against 0.5% too large with Y, La or Lu.", "Spin–orbit coupling, which is left out, may narrow this gap. In our tests on 257 tellurides, pooled over methods from PBE and r²SCAN to hybrids and G₀W₀, it took 0.2 eV off the gap in the median, and up to 0.6.", "Our PAW files hold the 4f electrons of Dy in the core, as those of a trivalent ion, so its 4f moments and levels are left out unless a method treats that shell by name."]}, "notes": ["Dy is calculated as trivalent, with its 4f electrons held in the core, so their moment and levels are left out.", "Holding 4f in the core can leave false steps in formation energy against La and Lu, which keep it in the valence. We haven't measured them in rev-vdW-DF2. A frozen 4f shell overstates the lanthanides' contraction. In our r²SCAN tests against measured cells, insulators' volumes were typically 2% too large with Pr or Nd and 1 to 2% too small with Dy to Tm, against 0.5% too large with Y, La or Lu."], "values": {"volume_Å3_per_atom": 35.39, "density_g_per_cm3": 5.81, "formation_energy_eV_per_atom": -1.107, "band_gap_eV": 1.28, "least_direct_gap_eV": 1.28, "magnetic_order_without_4f_moments": "none"}, "structure": {"cell": {"a": 4.382, "b": 16.717, "c": 11.595}, "sites": [["Cs", "4c", 0, 0.2544, 0.25], ["Dy", "4a", 0, 0, 0], ["Zn", "4c", 0, 0.5401, 0.25], ["Te", "4c", 0, 0.94, 0.25], ["Te", "8f", 0, 0.3761, 0.5555]], "relaxed_in": "rev-vdW-DF2", "starting_structure": "a measured one from the Crystallography Open Database", "before_relaxation": {"space_group": "Cmcm", "cell": {"a": 4.384, "b": 16.709, "c": 11.619}, "sites": [["Cs", "4c", 0, 0.2558, 0.25], ["Dy", "4a", 0, 0, 0], ["Zn", "4c", 0, 0.5395, 0.25], ["Te", "4c", 0, 0.9411, 0.25], ["Te", "8f", 0, 0.3773, 0.5566]]}}, "measured": ["Measured at 153 K: a = 4.384 Å, b = 16.709 Å and c = 11.619 Å (Yao et al., Inorganic Chemistry, 2004; COD 4312033). The relaxed volume is 0.2% smaller. In the measured cell, the relaxed fractional coordinates put every atom within 0.03 Å of its measured place."], "notes_on_the_results": {"notes": ["Relaxed CsDyZnTe₃: space group Cmcm, 12 atoms in the primitive cell, 35.39 Å³ per atom, 5.81 g/cm³", "Neighbours: Cs has 8 Te (2 at 3.80, 4 at 3.83 and 2 at 4.08 Å). Dy has 6 Te (2 at 3.07 and 4 at 3.08 Å) [DyTe₆ octahedron]. Zn has 4 Te (2 at 2.66 and 2 at 2.76 Å) [ZnTe₄ tetrahedron, angles 105 to 116°]. Te1 has 2 Zn at 2.76 Å (105° apart), 2 Dy at 3.07 Å and 2 Cs at 3.80 Å. Te2 has 1 Zn at 2.66 Å, 2 Dy at 3.08 Å and 3 Cs (2 at 3.83 and 1 at 4.08 Å). The shortest Dy–Zn distance is 3.69 Å.", "Formation energy: −1.107 eV per atom, from bcc Cs (space group Im-3m), hcp Dy (space group P6_3/mmc), hcp Zn (space group P6_3/mmc) and trigonal Te (space group P3_121).", "Magnetism: no moments survive from a start with parallel spins. Dy's 4f moment is left out, since its 4f electrons are held in the core.", "Band gap (rev-vdW-DF2): 1.28 eV, direct, at Γ. Spin–orbit coupling, which is left out, may narrow this gap. In our tests on 257 tellurides, pooled over methods from PBE and r²SCAN to hybrids and G₀W₀, it took 0.2 eV off the gap in the median, and up to 0.6."]}, "run_times": {"this_calculation": ["VASP, rev-vdW-DF2 single point (12 atoms, 12 k-points, spin-polarised, light settings): 54 s on 16 vCPUs (Intel Xeon).", "The learned potential PET-OMat, finite-difference Hessian to precondition DFT's relaxation, 2 runs (12 atoms): 8 to 12 s each on 4 vCPUs (AMD EPYC).", "VASP, rev-vdW-DF2 relaxation, 2 runs (12 atoms): 3.6 min (12 k-points, 4 steps) and 4.0 min (81 k-points, 3 steps) on 16 vCPUs (Intel Xeon).", "VASP, rev-vdW-DF2 single point with band energies (12 atoms, 24 k-points, bands at 57 k-points): 3.2 min on 16 vCPUs (AMD EPYC).", "Together these used 3.2 vCPU-hours."]}}